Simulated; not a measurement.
{"formula": "Ba2IrZn3Sn4", "space_group": "P-4m2", "property": "Mössbauer parameters", "of": {"nucleus": "119Sn"}, "method": {"name": "r²SCAN", "program": "dft", "known_error": "In our tests its isomer shifts missed 27 measured ones by 0.12 mm/s on average, and its splittings were typically a quarter off, and too large for tin(II)."}, "notes": ["The parameters are for atoms at rest. Velocities are for the γ ray of 23.87 keV. The splitting has the sign of eQVzz, for the excited level's tabulated quadrupole moment Q of −132 mb (Stone, IAEA, INDC(NDS)-0833, 2021). A site's number counts its element's sites in the structure's order.", "The isomer shift is against CaSnO₃ or SnO₂, from the density at the nucleus by a straight line that is fitted to the measured shifts of 27 sites. How well it ranks similar crystals hasn't been tested.", "Spin–orbit coupling is left out, which can move the gradients at and beside Ir and Sn. In our tests it moved some heavy elements' by next to nothing, and Bi's in Bi₂Se₃ by over half."], "values": {"sites": {"Sn1": {"isomer_shift_mm_per_s": 2.28, "quadrupole_splitting_mm_per_s": 1.61, "Vzz_1e21_V_per_m2": -19.5, "asymmetry": 0, "Vzz_axis": "along c"}, "Sn2": {"isomer_shift_mm_per_s": 2.31, "quadrupole_splitting_mm_per_s": 1.38, "Vzz_1e21_V_per_m2": -16.7, "asymmetry": 0, "Vzz_axis": "along c"}, "Sn3": {"isomer_shift_mm_per_s": 1.74, "quadrupole_splitting_mm_per_s": 0.57, "Vzz_1e21_V_per_m2": -6.85, "asymmetry": 0.06, "Vzz_axis": "at right angles to c"}}, "mean_isomer_shift_mm_per_s": 2.02}, "structure": {"cell": {"a": 4.75, "c": 11.1}, "sites": [["Ba", "2g", 0, 0.5, 0.2408], ["Ir", "1a", 0, 0, 0], ["Zn", "1b", 0.5, 0.5, 0], ["Zn", "2g", 0, 0.5, 0.6361], ["Sn", "1c", 0.5, 0.5, 0.5], ["Sn", "1d", 0, 0, 0.5], ["Sn", "2g", 0, 0.5, 0.8838]], "relaxed_in": "r²SCAN", "starting_structure": "a calculated one from the Alexandria database"}, "ground_state": {"method": "r²SCAN", "program": "dft", "energy_above_hull_meV_per_atom": 121, "magnetic_order": "none"}, "notes_on_the_results": {"notes": ["By Löwdin's projections, Sn1's valence shell holds 1.60 s and 3.08 p electrons, of which the p orbital along the axis of Vzz holds 1.22 electrons, and the two across it 0.93 each on average; Sn2's valence shell holds 1.61 s and 3.06 p electrons, of which the p orbital along the axis of Vzz holds 1.19 electrons, and the two across it 0.94 each on average; Sn3's valence shell holds 1.46 s and 3.18 p electrons, of which the p orbital along the axis of Vzz holds 0.99 electrons, and the two across it 1.09 each on average. These counts move charge from anions to cations, so they compare only between sites with like neighbours, and to about 0.03 electron. In our tests such counts followed large changes of a gradient, but not always those of about 10%. In a few test crystals an s electron was worth about +3.6 mm/s of shift, and a p electron −0.4."]}, "run_times": {"this_property": ["r²SCAN single point with electric field gradients, 2 runs (10 atoms): 18 s (768 k-points) and 35 s (1,620 k-points) on 16 vCPUs (AMD EPYC).", "r²SCAN single point (10 atoms, 384 k-points): 40 s on 4 vCPUs (AMD EPYC).", "Together these used 17 vCPU-minutes."]}}